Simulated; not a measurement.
{"reaction": "[NbCl₅(H₂O)] + Cl⁻ ⇌ [NbCl₆]⁻ + H₂O", "what": "Binding of Cl⁻, to give Nb(V) with 6 × chloride, at a net charge of −1", "ligand": {"name": "chloride", "as_a_neutral_molecule": "HCl", "SMILES_without_its_movable_protons,_and_with_its_donors_numbered": "[Cl-:1]"}, "about": "An equilibrium in water at 25 °C and infinite dilution, of the sort that decides what wet etches, cleans and polishes dissolve and keep in solution. A complex here has one central atom, and is given in its lowest form found, with whatever number of bound waters that has. Ions and ligands are crossed to fill series, so many of these species would really precipitate, polymerise or react further, or form too slowly to be seen, and none of that is considered.", "series": ["Binding of Cl⁻, to give M(V) with 6 × chloride, at a net charge of −1", "Binding of L, with a charge of −1, to give Nb(V) with 6 × L, at a net charge of −1", "Binding of Cl⁻, to give Nb(V) with n × chloride, at a net charge of +5 − n"], "method": {"solvent": "There are two models of the water, both inside a continuum. The fuller one gives each solute 12 explicit outer waters, beyond any that are bound to its centre. The other has no outer waters. The continuum has no hydrogen bonds, and hydrates small or highly charged ions too weakly, so without outer waters a reaction that neutralises charge is often too favourable by many powers of ten.", "structures": "The learned potential OrbMol-v2, with a cheap continuum and corrections from DFT, searched the number of bound waters, the donors, the protons' places, the shape and the conformation. The lowest forms were then relaxed in B3LYP-D4 by PySCF, in C-PCM water with SMD's radii, with def2-SVP on H to F, def2-TZVP on heavier atoms (less the main groups' f functions), and diffuse functions on N, chalcogens and halogens. They were ranked by their free energy in ωB97M-V, the main method, less 8 kJ/mol for each bound water, which is our estimate of its gain from outer waters. The lowest was given outer waters, as were any close second and any likely form with one or two more bound waters, which may last only among outer ones. The lowest of those was then taken, by that method and the potential's vibrations, or by DFT's own where those were in doubt. It's used in every method. The model with no outer waters uses the form from which that cluster was begun, which needn't be its own lowest. Except under its clusters, a species is described below as it is with no outer waters.", "outer_waters": "The learned potential searched about 250 arrangements of the outer waters on that form, and B3LYP-D4 relaxed the whole of the likeliest cluster in which the solute keeps its protons and ligands. Its vibrations are from one-sided differences of DFT's forces, less the potential's estimate of their anharmonic error. A solute X has the chemical potential of X(H₂O)₁₂, less that of (H₂O)₁₂ at a twelfth of the liquid's concentration. One minimum so stands for the liquid's many arrangements. Bound waters may come off as it relaxes, which leaves more than 12 outer ones, and those further ones are subtracted at water's own chemical potential. The solute's conformation isn't searched again among the waters, so it may keep an inner hydrogen bond that they would really open. A free ligand, or an ion with only water's ligands, usually has the mean of two or three independent searches. Any CCSD(T) value with outer waters is ωB97M-V's, plus what CCSD(T) changes in the reaction without them, in which each proton is for this counted as H₃O⁺ less H₂O. There is none if a species has another form among the waters.", "free_energies": "All methods share the terms for nuclear motion: a rigid rotor with B3LYP-D4's unscaled harmonic vibrations, from differences of its forces, with Grimme's free-rotor entropy for modes under about 100 cm⁻¹. Small imaginary wavenumbers, which waters' nearly free turns often give, count as real. The terms include the spin's multiplicity and the symmetry number, which for a complex and its clusters is that of its donors on the nearest ideal polyhedron, halved if it's chiral and its ligand isn't. A linear complex has the whole molecule's, if that is larger. Other forms, conformers and orbital degeneracy aren't counted. Solutes are at 1 mol/L, and water is the pure liquid.", "stand_ins": "So it searched again, with a closed-shell element standing in for the centre, for the outer waters of [NbCl₅(H₂O)], and for the forms and outer waters of [NbCl₆]⁻. DFT relaxed both results with the real element, and the second was taken if it was clearly lower or a new form.", "energies": "Final energies are single points by PySCF, in the def2-TZVPD basis with density fitting, in SMD's continuum of water at 25 °C, with SMD18's radii for Br and I and at least 2 Å for each metal. Elements past Kr have def2's scalar-relativistic core potentials, and there is no other relativity, no spin–orbit coupling and no counterpoise correction. The second continuum is C-PCM, with 1.2 times the van der Waals radii (1.32 Å for H, and at least 2.4 Å for metals) and no surface tensions. The values in a vacuum are on the same structures. There most ions with two or more negative charges don't bind their last electrons, which only the basis holds in. CCSD(T) is a composite estimate of its basis limit in a vacuum, with ωB97M-V's solvation energy added: Hartree–Fock in quadruple zeta, MP2's correlation extrapolated from triple and quadruple zeta (both by PySCF), and Psi4's DLPNO-CCSD(T) less its local MP2 in triple zeta, with its normal cut-offs, but for a tight one on pairs and looser ones on triples. The bases are jun-cc-pV(n+d)Z for H, B to F and Al to Cl, cc-pwCVnZ for the d block, and aug-cc-pwCVnZ less its highest diffuse shell for the heavier p block, with core potentials from Cu on. The d block's outer cores and the heavier p block's d shells are correlated, and other cores are frozen. On 14 small reactions of ours, the local approximation was 0.014 eV (0.6% of their mean size) from canonical CCSD(T) on average, and at most 0.04 eV (3%), and bound every complex a little too weakly. The local approximation can err more for a metal's oxo ions than for other species. On seven such reactions it was within 0.04 eV of canonical CCSD(T) for four, and off by 1.0, 2.2 and 2.3 powers of ten for the rest, the last being for HMnO₄'s pKa with no outer waters, which it puts at −2.0 against the canonical −4.3 (about 50% off).", "water": "With outer waters, a water molecule's chemical potential is the step from (H₂O)₁₂ to (H₂O)₁₃, by the means of about 16 searches of each. Without them, it's that of one molecule in the continuum, at 55.34 mol/L.", "properties": "Charges, spins and Wiberg's bond orders are of ωB97M-V's orbitals in SMD, in intrinsic atomic orbitals that are built on the free atoms' Hartree–Fock orbitals. The frontier levels are that calculation's too, where the lowest empty one is often a diffuse state, and the dipole is about the centre of mass.", "tests": "Of 464 species that were searched again with twice the starts, 13 came out over 14 kJ/mol lower with outer waters, which is 2.5 powers of ten in a constant, and 13 as much higher. The largest fall was 25 kJ/mol. Of 925 searches of outer waters on ions that had several, 1 ended over 25 kJ/mol above their middle one, or the lower of two. Such a stray is left out, but wouldn't be noticed in a complex with a ligand, which nearly always has only one. In 189 reactions with no outer waters, ωB97M-V/def2-QZVPPD was 2.9 kJ/mol from the main method on average (4.2% of their free energies' mean size). In 189 reactions with no outer waters, ωB97M-V by Psi4 was 0.9 kJ/mol from the main method on average (1.3% of their free energies' mean size).", "runs": "The runs below include those on rival forms, whose warnings needn't apply to the forms that are used."}, "results": [{"model": "with 12 outer waters", "equation": "[NbCl₅(H₂O)] + Cl⁻ ⇌ [NbCl₆]⁻ + H₂O", "known_error": "Against 553 binding constants that were measured, or follow from measured constants, ωB97M-V's values with 12 outer waters were 2.5 powers of ten off on average (50% of their mean size), with a mean error of +1.8. The other methods' average misses were: PBE0-D3(BJ) 3.3, r²SCAN-D4 2.9, CCSD(T) 2.5 (on 131). Between like-charged cases that differ only in the ion or the ligand, the 2741 changes were off by 67% of their measured mean size, and 92% of the 1754 of a power of ten or more had the right sign. Within one oxidation state, the 2708 changes were off by 67% of their measured mean size, and 92% of the 1736 of a power of ten or more had the right sign. The check of ωB97M-V, whose marks were 2 powers of ten, 50% and 85%, was missed. For the 270 with a ligand that we class, like this one, as binding by one donor, the mean error was +0.3, with a standard deviation of 1.9. For the 16 with this case's charges, the mean error was −0.1, with a standard deviation of 2.0. For the 39 with this ligand, the mean error was −1.0, with a standard deviation of 2.0. Too few have this ion to give an error for those.", "scatter": "Independent searches of one solute's outer waters scatter by about 6 kJ/mol, which here is a standard deviation of about 1.5 in the value.", "log₁₀ K of binding": {"ωB97M-V": -5.6, "PBE0-D3(BJ)": -6.6, "r²SCAN-D4": -7.9, "CCSD(T)": -4.1}, "agreement": "The 4 methods agree in sign, and span 3.8, or 68% of ωB97M-V's value. They share the structures and the model of the water, whose errors aren't in that spread."}, {"model": "with no outer waters", "equation": "[NbCl₅(H₂O)] + Cl⁻ ⇌ [NbCl₆]⁻ + H₂O", "known_error": "Against 553 binding constants that were measured, or follow from measured constants, ωB97M-V's values with no outer waters were 9.3 powers of ten off on average (185% of their mean size), with a mean error of +9.3. The other methods' average misses were: PBE0-D3(BJ) 10.0, r²SCAN-D4 10.1, LC-ωPBE-D3(BJ) 10.4, CCSD(T) 9.1 (on 188). Between like-charged cases that differ only in the ion or the ligand, the 2741 changes were off by 121% of their measured mean size, and 93% of the 1754 of a power of ten or more had the right sign. Within one oxidation state, the 2708 changes were off by 120% of their measured mean size, and 93% of the 1736 of a power of ten or more had the right sign. The check of ωB97M-V, whose marks were 2 powers of ten, 50% and 85%, was missed. For the 270 with a ligand that we class, like this one, as binding by one donor, the mean error was +6.9, with a standard deviation of 5.1. For the 16 with this case's charges, the mean error was +8.7, with a standard deviation of 4.2. For the 39 with this ligand, the mean error was +8.3, with a standard deviation of 4.2. Too few have this ion to give an error for those.", "log₁₀ K of binding": {"ωB97M-V": 10.4, "PBE0-D3(BJ)": 11.5, "r²SCAN-D4": 11.2, "LC-ωPBE-D3(BJ)": 10.9, "CCSD(T)": 11.8}, "agreement": "The 5 methods agree in sign, and span 1.4, or 13% of ωB97M-V's value. They share the structures and the model of the water, whose errors aren't in that spread.", "in_another_continuum": {"ωB97M-V in C-PCM": 7.5}}], "free_energy's_parts_kJ_per_mol": {"ωB97M-V energy in a vacuum": -189.6, "ωB97M-V SMD solvation": 129.4, "B3LYP-D4 nuclear motion, with spin and symmetry": 0.9, "total with no outer waters": -59.3, "ωB97M-V change to the model with outer waters": 91.2, "total with 12 outer waters": 31.9}, "species": [{"species": "[NbCl₅(H₂O)]", "spin": "singlet", "coordination_number": 6, "shape": "octahedral", "opposite_each_other": ["Cl and Cl", "Cl and Cl", "Cl and H₂O"], "bonds_to_the_centre": [{"donor": "Cl", "B3LYP-D4_lengths_Å": [2.292, 2.347, 2.347, 2.358, 2.36], "ωB97M-V_bond_orders": [1.07, 0.91, 0.91, 0.88, 0.88]}, {"donor": "H₂O", "B3LYP-D4_lengths_Å": [2.22], "ωB97M-V_bond_orders": [0.33]}], "ωB97M-V_charges_e": {"Nb": 1.28, "Cl, on average": -0.3, "H₂O": 0.23}, "most_positive_proton": {"on": "O", "ωB97M-V_charge_e": 0.456, "B3LYP-D4_bond_length_Å": 0.973}, "ωB97M-V_levels_eV": {"highest filled": -10.786, "lowest empty": -2.243}, "ωB97M-V_dipole_D": 6.61, "ωB97M-V_SMD_solvation_energy_kJ_per_mol": -51.0, "CCSD_T1_diagnostic": 0.0219, "B3LYP-D4_zero_point_energy_kJ_per_mol": 80.6, "symmetry_number": 4, "searched": {"relaxations by the learned potential": 352, "constitutions ranked by DFT": 12, "forms that DFT began to relax": 5}, "its_clusters_with_outer_waters": [{"hydrogen_bonds_given_to_the_outer_waters": 2, "hydrogen_bonds_taken_from_them": 1, "ωB97M-V_charge_on_them_e": 0.33, "B3LYP-D4_bonds_to_the_centre_Å": {"Cl": [2.352, 2.364, 2.371, 2.373, 2.377], "H₂O": [2.048]}, "ωB97M-V_chemical_potential_less_that_with_no_outer_waters_kJ_per_mol": -23.0}]}, {"species": "Cl⁻", "spin": "singlet", "ωB97M-V_most_negative_donor's_charge_e": -1.0, "ωB97M-V_levels_eV": {"highest filled": -8.9, "lowest empty": 2.17}, "ωB97M-V_dipole_D": 0.0, "ωB97M-V_SMD_solvation_energy_kJ_per_mol": -269.7, "CCSD_T1_diagnostic": 0.0066, "B3LYP-D4_zero_point_energy_kJ_per_mol": 0.0, "symmetry_number": 1, "its_clusters_with_outer_waters": [{"hydrogen_bonds_given_to_the_outer_waters": 0, "hydrogen_bonds_taken_from_them": 4, "ωB97M-V_charge_on_them_e": -0.25, "ωB97M-V_chemical_potential_less_that_with_no_outer_waters_kJ_per_mol": -32.2}, {"hydrogen_bonds_given_to_the_outer_waters": 0, "hydrogen_bonds_taken_from_them": 4, "ωB97M-V_charge_on_them_e": -0.27, "ωB97M-V_chemical_potential_less_that_with_no_outer_waters_kJ_per_mol": -30.5}, {"hydrogen_bonds_given_to_the_outer_waters": 0, "hydrogen_bonds_taken_from_them": 4, "ωB97M-V_charge_on_them_e": -0.26, "ωB97M-V_chemical_potential_less_that_with_no_outer_waters_kJ_per_mol": -31.9}]}, {"species": "[NbCl₆]⁻", "spin": "singlet", "coordination_number": 6, "shape": "octahedral", "bonds_to_the_centre": [{"donor": "Cl", "B3LYP-D4_lengths_Å": [2.38, 2.38, 2.38, 2.38, 2.381, 2.381], "ωB97M-V_bond_orders": [0.83, 0.83, 0.83, 0.83, 0.83, 0.83]}], "ωB97M-V_charges_e": {"Nb": 1.23, "Cl, on average": -0.37}, "ωB97M-V_levels_eV": {"highest filled": -10.409, "lowest empty": -1.902}, "ωB97M-V_dipole_D": 0.01, "ωB97M-V_SMD_solvation_energy_kJ_per_mol": -160.6, "CCSD_T1_diagnostic": 0.0218, "B3LYP-D4_zero_point_energy_kJ_per_mol": 18.3, "B3LYP-D4_symmetric_stretch_of_the_bonds_to_the_centre_cm⁻¹": 356, "symmetry_number": 24, "searched": {"relaxations by the learned potential": 528, "constitutions ranked by DFT": 8, "forms that DFT began to relax": 2}, "B3LYP-D4_harmonic_wavenumbers_cm⁻¹": "81 82 82 156 157 157 170 170 171 269 269 312 312 312 356", "B3LYP-D4_atoms_Å": "Nb 0.000 0.000 0.000; Cl -2.217 -0.508 -0.705; Cl -0.661 -0.276 2.270; Cl 0.565 -2.309 -0.117; Cl -0.564 2.309 0.117; Cl 2.216 0.507 0.706; Cl 0.660 0.276 -2.271", "its_clusters_with_outer_waters": [{"hydrogen_bonds_given_to_the_outer_waters": 0, "hydrogen_bonds_taken_from_them": 2, "ωB97M-V_charge_on_them_e": -0.07, "B3LYP-D4_bonds_to_the_centre_Å": {"Cl": [2.366, 2.366, 2.372, 2.373, 2.4, 2.402]}, "ωB97M-V_chemical_potential_less_that_with_no_outer_waters_kJ_per_mol": 27.6}], "the_first_cluster's_B3LYP-D4_atoms_Å": "Nb 0.000 0.000 0.000; Cl -1.135 0.457 -2.067; Cl -1.615 1.316 1.134; Cl -1.390 -1.937 0.272; Cl 1.355 1.913 -0.321; Cl 1.061 -0.479 2.060; Cl 1.582 -1.329 -1.167; O -8.096 1.415 -1.430; H -8.009 0.612 -0.863; H -7.238 1.464 -1.903; O -4.233 -0.890 -1.643; H -4.490 -0.672 -0.707; H -3.296 -0.643 -1.710; O -7.665 3.423 0.392; H -8.072 3.167 1.233; H -7.925 2.710 -0.248; O -3.522 3.106 -3.490; H -3.247 3.456 -2.606; H -3.838 3.879 -3.981; O -5.071 2.488 0.014; H -5.259 2.130 -0.888; H -5.920 2.916 0.275; O -2.920 3.914 -0.919; H -2.139 3.443 -0.590; H -3.686 3.464 -0.483; O -7.696 -0.799 0.209; H -6.777 -0.614 0.526; H -8.248 -0.776 1.005; O -5.114 -0.167 0.814; H -5.031 0.811 0.729; H -4.563 -0.459 1.581; O -4.339 -3.662 -1.779; H -4.321 -2.676 -1.753; H -5.140 -3.879 -2.279; O -5.498 1.431 -2.534; H -5.045 0.576 -2.354; H -4.829 2.007 -2.977; O -2.416 0.562 4.599; H -2.679 1.470 4.381; H -1.453 0.559 4.486; O -3.556 -1.223 2.805; H -2.820 -1.541 2.256; H -3.142 -0.579 3.427"}], "run_times": ["a search by a learned potential (OrbMol-v2, with a cheap continuum), with single points by B3LYP-D4 in C-PCM water in PySCF, 3 runs (3 to 15 atoms): 18 to 115 s each on 8 vCPUs (AMD EPYC, Intel Xeon).", "relaxation of the likeliest forms by B3LYP-D4 in C-PCM water, in PySCF, 3 runs (7 to 12 atoms): 34 to 242 s each on 8 vCPUs (AMD EPYC).", "a search by a learned potential (OrbMol-v2, with a cheap continuum), with single points and forces by B3LYP-D4 in C-PCM water in PySCF, 2 runs (13 to 15 atoms): 125 to 164 s each on 8 vCPUs (AMD EPYC, Intel Xeon).", "relaxation of the likeliest forms by B3LYP-D4 in C-PCM water, in PySCF (3 atoms): 17 s on 4 vCPUs (AMD EPYC).", "vibrations by B3LYP-D4 in C-PCM water, in PySCF (3 atoms): 5 s on 4 vCPUs (AMD EPYC).", "def2-TZVPD single points in PySCF, in four functionals in SMD water, and in ωB97M-V also in C-PCM and a vacuum, 4 runs (1 to 9 atoms): 9 to 208 s each on 4 vCPUs (AMD EPYC).", "vibrations by B3LYP-D4 in C-PCM water, in PySCF, 2 runs (7 to 9 atoms): 84 to 147 s each on 16 vCPUs (AMD EPYC, Intel Xeon).", "a search for forms with more bound waters by a learned potential (OrbMol-v2, with a cheap continuum), with single points by B3LYP-D4 in C-PCM water in PySCF, 2 runs (10 to 12 atoms): 36 to 37 s each on 8 vCPUs (AMD EPYC, Intel Xeon).", "a search of outer waters by a learned potential (OrbMol-v2, with a cheap continuum), 5 runs (37 to 45 atoms): 407 to 630 s each on 32 vCPUs (AMD EPYC, Intel Xeon).", "relaxation with outer waters by B3LYP-D4 in C-PCM water, in PySCF, 7 runs (37 to 45 atoms): 310 to 2,834 s each on 16 vCPUs (AMD EPYC, Intel Xeon).", "a search of outer waters by a learned potential (OrbMol-v2, with a cheap continuum), with a closed-shell stand-in for the centre, 2 runs (43 to 45 atoms): 971 to 1,050 s each on 32 vCPUs (AMD EPYC).", "vibrations with outer waters by B3LYP-D4 in C-PCM water, in PySCF, 7 runs (37 to 45 atoms): 642 to 2,006 s each on 32 vCPUs (AMD EPYC).", "def2-TZVPD single points in PySCF, in three functionals in SMD water, 2 runs (43 to 45 atoms): 1,181 to 1,190 s each on 16 vCPUs (AMD EPYC).", "single point by B3LYP-D4 in C-PCM water, in PySCF (1 atoms): 11 s on 4 vCPUs (AMD EPYC).", "def2-TZVPD single points in PySCF, in three functionals in SMD water, 3 runs (37 atoms): 535 to 639 s each on 8 vCPUs (AMD EPYC, Intel Xeon).", "a search by a learned potential (OrbMol-v2, with a cheap continuum and a closed-shell stand-in for the centre), with single points and forces by B3LYP-D4 in C-PCM water in PySCF (10 atoms): 80 s on 8 vCPUs (AMD EPYC)."]}